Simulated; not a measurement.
{"property": "how strain changes a hop's barrier", "host": "α-quartz", "formula": "SiO2", "defect": "an interstitial Cr", "symbol": "Cr_i", "method": "Plane-wave PAW DFT, in a supercell of 144 sites with one k-point away from Γ, Gaussian smearing of 0.01 eV and no symmetry, at 0 K and without vibrations, dispersion or spin–orbit coupling. The starts are the lowest form and the highest saddle of the lowest path for long-range travel that a search with elastic bands had found in r²SCAN, without strain and with an older build. r²SCAN relaxed the atoms to 0.005 eV/Å without strain, and to 0.01 at each strain of the series. The saddle, to twice those forces, came from a minimum-mode search that tested its curvature and order once but not its ends, and was mostly followed by relaxations across that mode and our own Newton steps along it. HSE06 and PBEsol each moved the atoms again, without strain. Each method has its own lattice and elastic constants, and its cutoff's middle is 570 eV in r²SCAN, 510 eV in HSE06 and 510 eV in PBEsol. Each relaxed cell was searched for lower electronic states, with an open shell's net spin held. A strained one starts from the unstrained structure and magnetic order, so another form may come lower under strain. Dipoles come from the stress less the perfect supercell's, averaged over the defect's own symmetry. Charged formation energies have Kumagai and Oba's correction, with r²SCAN's static permittivity and its slope in the strain. Their dipoles take the band edge's own slope, in place of the program's estimated offset. A barrier is a plain difference of energies.", "known_error": "This kind missed its check against measurements. The main methods missed five measured migration volumes, all small, by 93% of their mean size on average. Only one was in a host with a gap, germanium, where r²SCAN has the right sign but over twice the size. No saddle's anisotropy was checked. A migration volume can depend on the supercell's size, mostly in oxides and Ge. In r²SCAN a larger supercell changed 13 of 77 migration volumes by over 10% and 0.5 Å³, with a median of 19% among those. Ten of them were among the 32 in oxides, and two among the five in Ge.", "definitions": "Strain and stress are positive in tension. The conventional cell's a lies along x and its b in the plane of x and y, and tensors are listed as xx, yy, zz, yz, xz and xy. The elastic dipole is minus the formation energy's slope in the strain, with the atoms' chemical potentials fixed. The relaxation volume is that energy's slope in the pressure, where 1 Å³ is 6.24 meV/GPa. It's the crystal's change of volume at a fixed number of sites. An atom's listed neighbours are only its nearest, and may leave out bonds that are over about a tenth longer. A charged defect's values depend on where its electrons go, and have the Fermi level tied to the valence band's top unless they name the conduction band. Where a strain splits either edge, dipoles and slopes take its mean. The barrier is the saddle's energy over the lowest form's, which needn't lie beside it, and leaves out the defect's formation. The migration dipole is the saddle's less the mean over the lowest form's orientations, and a positive migration volume means that pressure raises the barrier. Under biaxial strain the crystal is a film on the named plane with a free face, and under uniaxial stress a bar along the named direction with free sides, both by linear elasticity. Slopes are for the printed orientation under each equivalent plane or direction. The series takes at each sign the one that lowers the energy most, as if the defect could turn, and does so for the form and the saddle separately, so it gives the easiest copy of this hop, which needn't be enough for long-range travel. The barrier's slopes hold only while a strain splits the lowest form's orientations by less than kT.", "notes": ["In this host relaxation volumes, and the slopes that follow from them, can depend on the supercell's size. In r²SCAN a larger supercell changed 5 of 14 tested states' relaxation volumes in this host by 12 to 26%.", "This charge needn't be the stable one at a given Fermi level.", "Without strain, one such path runs only along one line, or any equivalent one, and the search found none as low that spreads further.", "All the methods share a supercell and k-point that needn't have the host's symmetry. Where an unpaired electron has nearly equal orbitals to choose from, that can pick one or turn the dipole."], "host_crystal": {"space_group": "P3_221", "a_b_c_Å": {"r²SCAN": [4.919, 4.919, 5.416], "HSE06": [4.982, 4.982, 5.467], "PBEsol": [4.949, 4.949, 5.441]}, "volume_per_atom_Å3": {"r²SCAN": 12.61, "HSE06": 13.06, "PBEsol": 12.82}, "bulk_modulus_GPa": {"r²SCAN": 38, "HSE06": 32, "PBEsol": 31}, "elastic_constants_in_r²SCAN_GPa": {"C11": 86, "C12": 9, "C13": 12, "C14": 18, "C24": -18, "C33": 106, "C44": 59, "C56": 18, "C66": 39}, "band_gap_eV": {"r²SCAN": 6.61, "HSE06": 7.7, "PBEsol": 5.73}, "gap_under_pressure_meV_per_GPa": {"r²SCAN": 93.1, "HSE06": 105.0, "PBEsol": 78.1}}, "lowest_form": {"charge": 2, "net_spin_μB": 4, "structure_in_r²SCAN": {"point_group_within_0.04_Å": "1", "in_words": "One Cr lies between the sites, with 2 O at 1.99 to 2.00 Å and 3 O at 2.24 to 2.38 Å. The host's other largest moves are O by 0.37 Å and O by 0.35 Å. The largest moments, in μB, are 3.66 on Cr.", "nearest_atoms_Å": ["Cr 0.00 0.00 0.00", "O 0.00 -1.98 -0.26", "O 0.05 1.97 0.32", "O 1.05 0.98 -1.72", "O 1.00 -0.99 1.80", "O -1.71 0.63 1.53"]}, "Bader_charges_and_volumes_in_r²SCAN": "Cr +1.50 e and 11.4 Å³; the perfect host's O -1.68 e and 17.6 Å³; the perfect host's Si +3.37 e and 2.7 Å³", "elastic_dipole_eV": {"r²SCAN": [-1.3, 4.8, -1.0, 0.5, 0.5, -0.4], "HSE06": [-1.4, 4.3, -2.0, 0.3, 0.8, -0.4], "PBEsol": [-2.0, 3.7, -1.6, 0.4, 0.8, -0.3]}, "relaxation_volume_Å3": {"r²SCAN": 4.2, "HSE06": 2.1, "PBEsol": 0.8}, "relaxation_volume_with_the_Fermi_level_at_the_conduction_band_Å3": {"r²SCAN": 34.0, "HSE06": 35.8, "PBEsol": 25.8}}, "saddle": {"charge": 2, "net_spin_μB": 4, "structure_in_r²SCAN": {"point_group_within_0.04_Å": "1", "in_words": "One Cr lies between the sites, with 4 O at 2.01 to 2.10 Å. The host's other largest moves are Si by 0.34 Å. The largest moments, in μB, are 3.66 on Cr.", "nearest_atoms_Å": ["Cr 0.00 0.00 0.00", "O 1.47 0.99 -0.95", "O 0.16 1.76 0.97", "O -1.81 -0.91 -0.55", "O 0.12 -2.02 0.58", "Si -1.39 -2.42 0.01"]}, "Bader_charges_and_volumes_in_r²SCAN": "Cr +1.50 e and 12.7 Å³", "elastic_dipole_eV": {"r²SCAN": [2.3, 3.6, -0.6, -0.3, 0.3, 1.3], "HSE06": [1.9, 3.6, -1.5, -0.4, 0.3, 1.4], "PBEsol": [1.9, 2.8, -1.0, -0.3, 0.3, 0.9]}, "relaxation_volume_Å3": {"r²SCAN": 8.2, "HSE06": 7.5, "PBEsol": 7.4}, "relaxation_volume_with_the_Fermi_level_at_the_conduction_band_Å3": {"r²SCAN": 38.0, "HSE06": 41.1, "PBEsol": 32.4}}, "hop": {"largest_moves_between_its_ends": "Cr by (0.4, -0.2, 1.8) Å", "barrier_eV": {"r²SCAN": 0.41, "HSE06": 0.37, "PBEsol": 0.37}, "migration_dipole_eV": {"r²SCAN": [0.5, 1.8, 0.3, -0.3, 0.3, 1.3], "HSE06": [0.4, 2.1, 0.5, -0.4, 0.3, 1.4], "PBEsol": [1.0, 2.0, 0.7, -0.3, 0.3, 0.9]}, "migration_volume_Å3": {"r²SCAN": 4.0, "HSE06": 5.3, "PBEsol": 6.6}, "slopes_of_the_barrier": {"meV_per_%_of_biaxial_strain": {"(0 0 1)": {"r²SCAN": -23, "HSE06": -25, "PBEsol": -29}}, "meV_per_%_of_strain_under_uniaxial_stress": {"[1 0 0]": {"r²SCAN": -3, "HSE06": -4, "PBEsol": -8}, "[1 1 0]": {"r²SCAN": -24, "HSE06": -27, "PBEsol": -23}, "[0 1 0]": {"r²SCAN": -1, "HSE06": -4, "PBEsol": -7}}}, "classical_rates_with_an_assumed_prefactor_of_1e13_per_s": {"at_400_°C": {"log10_of_hops_per_s": {"r²SCAN": 9.9, "HSE06": 10.2, "PBEsol": 10.3}, "factor_at_1_GPa_of_pressure": {"r²SCAN": 0.65, "HSE06": 0.57, "PBEsol": 0.49}, "range_of_the_methods_in_decades": 0.4}}}, "agreement_of_the_methods": "Each of the defect's volumes and slopes has 3 methods. Of the 8 that aren't close to zero, they agree on every sign, and their range is a median 25% of the largest size.", "series_in_r²SCAN": {"hydrostatic_pressure": {"volume_change_%": [-1.5, 0.0, 1.5], "pressure_GPa": [0.59, 0.0, -0.55], "lowest_form": {"mean_distance_from_Cr_to_its_2_nearest_O_Å": [1.994, 1.996, 1.998]}, "saddle": {"mean_distance_from_Cr_to_its_4_nearest_O_Å": [2.056, 2.057, 2.058]}, "barrier_eV": [0.429, 0.415, 0.401]}, "biaxial_strain_on_(0 0 1)": {"strain_%": [-2.0, -1.0, 0.0, 1.0, 2.0], "stress_GPa": [-2.01, -0.96, 0.0, 0.89, 1.7], "volume_change_per_unit_strain": 1.77, "lowest_form": {"mean_distance_from_Cr_to_its_2_nearest_O_Å": [1.988, 1.992, 1.996, 2.0, 2.003]}, "saddle": {"mean_distance_from_Cr_to_its_4_nearest_O_Å": [2.054, 2.056, 2.057, 2.058, 2.059]}, "barrier_eV": [0.456, 0.437, 0.415, 0.392, 0.368]}, "uniaxial_stress_along_[1 0 0]_unless_another_is_named": {"strain_%": [-1.0, 0.0, 1.0], "stress_GPa": [-0.77, 0.0, 0.77], "volume_change_per_unit_strain": 0.74, "lowest_form": {"direction": ["[1 0 0]", null, "[0 1 0]"], "mean_distance_from_Cr_to_its_2_nearest_O_Å": [1.997, 1.996, 1.999]}, "saddle": {"direction": ["[0 1 0]", null, "[1 1 0]"], "mean_distance_from_Cr_to_its_4_nearest_O_Å": [2.058, 2.057, 2.06]}, "barrier_eV": [0.455, 0.415, 0.415]}}, "run_times": ["r²SCAN relaxation and search for lower states of the perfect supercell, in the DFT code (144 atoms): 97 s on 8 vCPUs (AMD EPYC).", "r²SCAN relaxation and search for lower states, in the DFT code (145 atoms): 307 s on 8 vCPUs (Intel Xeon).", "r²SCAN relaxations and searches for lower states under strain of the perfect supercell, in the DFT code, 5 runs (144 atoms): 147 to 279 s each on 8 vCPUs (AMD EPYC).", "r²SCAN relaxations and searches for lower states under strain, in the DFT code (145 atoms): 2,088 s on 8 vCPUs (Intel Xeon).", "r²SCAN saddle search and search for lower states, in the DFT code (145 atoms): 2,690 s on 8 vCPUs (Intel Xeon).", "r²SCAN saddle searches and searches for lower states under strain, in the DFT code (145 atoms): 1,698 s on 8 vCPUs (AMD EPYC).", "HSE06 relaxation and search for lower states of the perfect supercell, in the DFT code (144 atoms): 24 s on one H200.", "HSE06 relaxation and search for lower states, in the DFT code (145 atoms): 26 s on one H200.", "HSE06 saddle search and search for lower states, in the DFT code (145 atoms): 34 s on one H200.", "PBEsol relaxation and search for lower states of the perfect supercell, in the DFT code (144 atoms): 44 s on 8 vCPUs (AMD EPYC).", "PBEsol relaxation and search for lower states, in the DFT code (145 atoms): 111 s on 8 vCPUs (AMD EPYC).", "PBEsol saddle search and search for lower states, in the DFT code (145 atoms): 119 s on 8 vCPUs (AMD EPYC)."]}